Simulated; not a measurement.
{"formula": "La2O3", "space_group": "P-3m1", "property": "point defect", "of": {"defect": "Ag on La's site"}, "method": {"name": "DD-RSH-CAM supercell at one k-point, with the atoms relaxed from where r²SCAN left them after a search in PBEsol, and corrected for its size, with r²SCAN's changes of energy in a larger supercell of 120 atoms", "program": "VASP 6.6.1, with our DFT code for the band gap and the permittivities, and pydefect 0.10.1 for the correction", "known_error": "Only four levels of V to Ni in semiconductors were checked, which were 0.5 eV from measured ones on average and up to 1.2; those tests had no larger supercell, no relaxation in the hybrid and no 4d or 5d guest. This method failed a later check on impurities of many sorts, though it would have passed without the cases in Ge. It missed 6 of 24 measured levels, and we allowed at most a fifth. With each missed one put at a band edge, it was off by 19% of the gap on average, and a guess of mid-gap by 28%. That leaves out 82 more, which it hadn't settled or hadn't been run for. Of the 17 in hosts other than Ge it missed 3, and was off by 14%, against that guess's 25%."}, "notes": ["Charges from +4 to −4 were calculated, in a supercell of 60 atoms whose images lie 10.0 Å apart. There, at one mean-value k-point, away from Γ, VASP relaxed 40 defect structures with PBEsol, and then, with r²SCAN, the best at each charge that the defect held. A relaxation stops, often at its first step in the second functional, once it is predicted to gain under 4 meV more in the first or 8 meV in the second, and that gain is counted. One that runs out of steps may have up to 50 meV left. The size correction (after Kumagai and Oba) uses a static permittivity of 26 to 27 by axis.", "Where Ag has a partly filled d or f shell, its levels are less sure, since its starting structures and spins come from semilocal functionals, and a hybrid too can misplace such a shell. Much of the conduction-band bottom lies on La, whose 4f levels r²SCAN misplaces, so the defect's levels are less sure than usual.", "Each charge's spin was chosen at a k-point that splits degenerate levels, and in PBEsol unless another came close there, so a higher one may be the true one. Only the nearest neighbours are listed, so longer bonds may be left out.", "In our tests on nine oxides of Zn, Cd or main-group metals, DD-RSH-CAM's gap was always wider than the measured one, by 0.7 eV on average. So this gap may be too wide, and levels may lie nearer one edge or both than is given.", "The remaining notes are on the crystal's structure and ground state.", "The gap in r²SCAN is typically 20 to 30% too narrow, by our tests."], "values": {"host_band_gap_eV": 6.29, "stable_charges": [2, 1, -2, -4], "further_charges_may_be_stable": true, "transition_levels": [{"charges": "+2/+1", "above_valence_band_eV": 1.91, "below_conduction_band_eV": 4.39}, {"charges": "+1/-2", "above_valence_band_eV": 2.13, "below_conduction_band_eV": 4.16}, {"charges": "-2/-4", "above_valence_band_eV": 5.69, "below_conduction_band_eV": 0.61}]}, "structure": {"cell": {"a": 3.935, "c": 6.126}, "sites": [["La", "2d", "1/3", "2/3", 0.2461], ["O", "1a", 0, 0, 0], ["O", "2d", "1/3", "2/3", 0.6461]], "relaxed_in": "r²SCAN", "starting_structure": "a calculated one from the Materials Project"}, "ground_state": {"method": "r²SCAN", "program": "our DFT code", "energy_above_hull_meV_per_atom": 0, "magnetic_order": "none"}, "notes_on_the_results": {"notes": ["VASP then relaxed the perfect cell and ten of the defect's structures in DD-RSH-CAM, on the same lattice. The perfect cell's atoms moved by up to 0.01 Å, which gained 0.04 eV, and the defect's structures were given the same moves beforehand. The valence-band top is the perfect cell's highest level, moved by r²SCAN's step from its k-point to the true top. The gap of 6.29 eV is DD-RSH-CAM's by our DFT code on r²SCAN's structure, less the 0.03 eV by which relaxing narrowed it at the cell's k-point. DD-RSH-CAM's share of exact exchange falls from 100% at short range to 22% at long range, which is the inverse of the crystal's electronic permittivity, and is half way between at 0.3 Å.", "A charge of +3 isn't counted, since in r²SCAN the last carrier at +3 lies on the host, and is repelled by the defect.", "With r²SCAN, VASP also relaxed the states that are stable or nearly so in a larger supercell, of 120 atoms whose images lie 13.6 Å apart, and corrected them likewise. That changed their energies by −0.05 eV at +3, −0.09 eV at +2, −0.01 eV at +1, +0.03 eV at 0, +0.03 eV at −1, +0.05 eV at −2, +0.06 eV at −3 and +0.08 eV at −4. DD-RSH-CAM wasn't run in that cell, and its energies at those charges are given the same changes.", "As the Fermi level rises through the gap, the defect's charge seems to go from +3 to +2, then +1, then −2, then −4. (+3/+2) isn't settled, and came out 1.62 eV above the valence-band top and 4.68 eV below the conduction-band bottom. (+2/+1) lies 1.91 eV above the valence-band top and 4.39 eV below the conduction-band bottom. (+1/−2) lies 2.13 eV above the valence-band top and 4.16 eV below the conduction-band bottom. It takes more than one electron at once (negative U), and there the charge 0 lies 0.09 eV higher and −1 lies 0.14 eV higher. (−2/−4) lies 5.69 eV above the valence-band top and 0.61 eV below the conduction-band bottom. It takes more than one electron at once, but there the charge −3 lies 0.06 eV higher, so near that a negative U isn't shown.", "Counting from the valence-band top, the study from r²SCAN's energies, in HSE06's gap of 5.3 eV, has (+3/+2) at 0.68 eV; (+2/0) at 1.19 eV; (0/−2) at 1.78 eV; (−2/−4) at 4.93 eV. That puts (+3/+2) 4.61 eV, (+2/0) 4.10 eV, (0/−2) 3.51 eV and (−2/−4) 0.36 eV below HSE06's conduction-band bottom. Not all of that study's levels are settled.", "At a charge of −2, it has 3 O at 2.35 Å, where La had 7 O at 2.36 to 2.73 Å (of which 4 O are now 2.94 to 3.17 Å away), and lies 0.3 Å off the site, and one O atom has moved 0.8 Å away from the defect's site. At a charge of −4, it has 7 O at 2.87 to 3.26 Å and 3 La at 3.30 Å, where La had 7 O at 2.36 to 2.73 Å (of which 1 O is now 3.82 Å away), and lies 0.6 Å off the site, and one O atom has moved 0.8 Å away from the defect's site. At a charge of +1, with one unpaired electron and 72% of the atoms' spin on one Ag and two O, it has 4 O at 2.10 to 2.34 Å, where La had 7 O at 2.36 to 2.73 Å (of which 3 O are now 2.66 to 3.74 Å away), and lies 0.9 Å off the site, and one O atom has moved 1.9 Å off its site, and two O have formed a bond of 1.46 Å. At a charge of +2, it has 4 O at 1.97 to 2.03 Å, where La had 7 O at 2.36 to 2.73 Å (of which 3 O are now 2.84 to 3.85 Å away), and lies 1.0 Å off the site, and one O atom has moved 1.9 Å off its site, and two O have formed a bond of 1.46 Å. At a charge of +3, with one unpaired electron and 94% of the atoms' spin on two O, it has 4 O at 1.97 to 2.02 Å, where La had 7 O at 2.36 to 2.73 Å (of which 3 O are now 2.75 to 3.91 Å away), and lies 1.1 Å off the site, and one O atom has moved 2.0 Å off its site, and two O have formed a bond of 1.31 Å.", "At a charge of 0 it can rearrange, but the best such structure that was found misses being stable by 0.09 eV where it comes nearest: it has 4 O at 1.97 to 2.02 Å, where La had 7 O at 2.36 to 2.73 Å (of which 3 O are now 3.45 to 3.82 Å away), and lies 1.0 Å off the site.", "The defect's own relaxation in DD-RSH-CAM gained 0.19 eV at +4, 0.26 eV at +3, 0.13 eV at +2, 0.08 eV at +1, 0.05 eV at 0, 0.03 eV at −1, 0.05 eV at −2, 0.10 eV at −3 and 0.10 eV at −4.", "The following capture's numbers are only for information, and aren't settled, since one of its two states isn't counted as stable. At a charge of +1 the defect can capture an electron from the conduction-band bottom, which frees 4.07 eV. The atoms then rearrange, by 11.8 amu^½ Å in mass-weighted distance, and give 1.51 eV to phonons, so the emission peaks at 2.56 eV. Of that relaxation, 0.37 eV is the correction for the cell's size, mostly for the ions' polarisation beyond it. The motion and its forces are only those within the cell. An atom moves by 1.5 Å or more, so that distance is too long if a like site lies nearer. By the forces that set off that motion, the phonons' mean energy is 55 meV, and so the Huang–Rhys factor is 28. That makes the band 0.68 eV wide at half its height in the cold, and 0.76 eV at 300 K. The two states' parabolas cross 1.1 eV up, which is the classical barrier to capture without light. Any error in DD-RSH-CAM's gap passes into these energies. This capture is at the level (+1/0), 2.22 eV above the valence-band top and 4.07 eV below the conduction-band bottom. That isn't among the levels above, since the state at a charge of 0 misses being stable by 0.09 eV where it comes nearest. In that state, it has 4 O at 1.97 to 2.02 Å, where La had 7 O at 2.36 to 2.73 Å (of which 3 O are now 3.45 to 3.82 Å away), and lies 1.0 Å off the site.", "The functionals r²SCAN, HSE06 and DD-RSH-CAM agree that this defect can turn positive (a donor level) or negative (an acceptor level), but not on its charges: in r²SCAN and HSE06 it is stable at a charge of +2, 0, −2 and −4; in DD-RSH-CAM at +2, +1, −2 and −4. A level counts here however deep it is, and needn't dope the crystal. Further charges may be stable in each. Of the levels that can be compared, (−2/−4) differs most: r²SCAN, HSE06 and DD-RSH-CAM put it 93%, 94% and 90% of the way up their gaps, and differ by 4% of the gap. These results aren't independent: each hybrid starts from r²SCAN's structures and spins and tries no other charge, and r²SCAN takes HSE06's band edges.", "Across a series of dopants on La's site in this crystal, r²SCAN and HSE06 mostly agree on the trend of the levels that both give as values. Among 10 dopants, 46 pairs of those levels have the same charges and lie at least 5% of the gap apart in some functional, and both put 45 of these pairs in the same order. That leaves out any level that one of them doesn't settle, on which they may agree less. On whether a dopant can turn positive, negative, both or neither anywhere in the gap, they agree for 9 of the 9 whose stable charges both give. DD-RSH-CAM has too few of those levels to be compared."]}, "run_times": {"this_property": ["Our DFT code, r²SCAN DFPT permittivity and Born charges with their ground state (5 atoms, 144 k-points, further k-points of its own for the field's response): 5 s on 16 vCPUs (Intel Xeon).", "Our DFT code, RPA@r²SCAN dielectric matrix at one q-point with its ground state (5 atoms, 9 k-points, 738 empty bands, 150 eV screening cutoff): 7 s on 4 vCPUs (AMD EPYC).", "Our DFT code, DD-RSH-CAM single point (5 atoms, 75 k-points): 6 s on 16 vCPUs (AMD EPYC).", "Our DFT code, DD-RSH-CAM's screened stand-in single point with band energies (5 atoms, 75 k-points, bands at 7 k-points): 91 s on 16 vCPUs (AMD EPYC).", "Our DFT code, r²SCAN single point (5 atoms, 144 k-points): 5 s on 4 vCPUs (AMD EPYC).", "Our DFT code, HSE06 single point with band energies (5 atoms, 75 k-points, bands at 7 k-points): 27 s on 16 vCPUs (AMD EPYC).", "Our DFT code, r²SCAN single point with band energies (5 atoms, 288 k-points, bands at 4 k-points): 5 s on 4 vCPUs (AMD EPYC).", "Our DFT code, r²SCAN DFPT Γ-point phonons, permittivity and Born charges with their ground state (5 atoms, 144 k-points, further k-points of its own for the field's response): 17 s on 4 vCPUs (AMD EPYC).", "pydefect, finite-size charge corrections, 72 runs: 1 to 5 s each on 4 vCPUs, summing to 3.0 min.", "Its runs, timed or not, include those on the perfect crystal, and the semilocal search for the defect's structures."]}}